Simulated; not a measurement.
{"formula": "Li3PaSn2Te6", "space_group": "C2/m", "property": "Mössbauer parameters", "of": {"nucleus": "119Sn"}, "method": {"name": "r²SCAN+rVV10", "program": "dft", "known_error": "In our tests its isomer shifts missed 27 measured ones by 0.12 mm/s on average, and its splittings were typically a quarter off, and too large for tin(II)."}, "notes": ["The parameters are for atoms at rest. Velocities are for the γ ray of 23.87 keV. The splitting has the sign of eQVzz, for the excited level's tabulated quadrupole moment Q of −132 mb (Stone, IAEA, INDC(NDS)-0833, 2021).", "The isomer shift is against CaSnO₃ or SnO₂, from the density at the nucleus by a straight line that is fitted to the measured shifts of 27 sites. How well it ranks similar crystals hasn't been tested.", "Spin–orbit coupling is left out, which can move the gradients at and beside Pa, Sn and Te. In our tests it moved some heavy elements' by next to nothing, and Bi's in Bi₂Se₃ by over half.", "The remaining notes are on the crystal's structure and ground state.", "Few compounds of Pa have been made, so a missing competing phase is likelier than usual.", "Without spin–orbit coupling, a narrow gap in r²SCAN+rVV10 of a compound of Sb, Te, Hg or Tl can be too wide as well as too narrow.", "With spin–orbit coupling a gap in r²SCAN+rVV10 is usually too narrow, so it needn't be nearer the real one than the gap without."], "structure": {"cell": {"a": 7.675, "b": 13.314, "c": 7.292, "beta": 110.57}, "sites": [["Li", "2a", 0, 0, 0], ["Li", "4g", 0, 0.3303, 0], ["Pa", "2d", 0, 0.5, 0.5], ["Sn", "4h", 0, 0.1663, 0.5], ["Te", "4i", 0.2635, 0, 0.7523], ["Te", "8j", 0.2456, 0.34, 0.7569]], "relaxed_in": "r²SCAN+rVV10", "starting_structure": "a calculated one from the Alexandria database"}, "values": {"sites": {"Sn": {"isomer_shift_mm_per_s": 3.67, "quadrupole_splitting_mm_per_s": 0.08, "Vzz_1e21_V_per_m2": -0.91, "asymmetry": 0.61, "Vzz_axis": "at 51° to its shortest bond (to Te)"}}}, "ground_state": {"method": "r²SCAN+rVV10", "program": "dft", "energy_above_hull_meV_per_atom": 15, "magnetic_order": "none"}, "notes_on_the_results": {"notes": ["By Löwdin's projections, Sn's valence shell holds 1.91 s and 1.86 p electrons, of which the p orbital along the axis of Vzz holds 0.63 electrons, and the two across it 0.62 each on average. These counts move charge from anions to cations, so they compare only between sites with like neighbours, and to about 0.03 electron. In our tests an imbalance of under 0.2 electron followed the gradient poorly. In a few test crystals an s electron was worth about +3.6 mm/s of shift, and a p electron −0.4."]}, "run_times": {"this_property": ["r²SCAN+rVV10 single point with electric field gradients (12 atoms, 5×5×5 k-mesh): 26 s on 16 vCPUs (Intel Xeon).", "r²SCAN+rVV10 single point (12 atoms, 5×5×5 k-mesh): 31 s on 16 vCPUs (Intel Xeon).", "Together these used 15 vCPU-minutes."]}}